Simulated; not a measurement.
{"formula": "BaZnF4", "space_group": "Cmc2_1", "property": "core-level shift in X-ray photoemission", "of": {"line": "Zn 2p", "reference": "zinc, in space group 194"}, "method": {"name": "r²SCAN without spin–orbit coupling, with a core electron taken out of one atom in a supercell of 72 atoms, and the valence electrons relaxed (ΔSCF). Our own script subtracts the reference crystal's result", "program": "VASP 6.6.1, with our DFT code and pydefect 0.10.1 for a charged supercell's images", "known_error": "Our only tests on halides were five lines of Cl, Br and I, whose shifts lay from 0.3 eV below rough measured ones to 1.7 above them, and in oxides with a gap most shifts were about 1 eV too high."}, "notes": ["The hole leaves the supercell charged. The screening part includes a correction of +0.84 eV for its periodic images, with the electrons' permittivity of 2.4 to 2.5 that our DFT code gives in r²SCAN.", "Counted from the valence band's top, as the known error's measurements of such crystals are too, a shift tells as much of that top as of the atom's charge. Counted from the Fermi level, as most spectra are, the line would lie higher by up to that top's real distance from the conduction band. The top is r²SCAN's, whose error differs between kinds of state, so a small shift between two crystals with unlike tops may be the functional's.", "A positive shift is a higher binding energy than the reference's. The initial-state part is from the level's depth in the ground state, and the screening part is positive where the hole is screened less well than in the reference. Satellites, vibrations and surfaces are left out.", "The level's depth is from the crystal's own cell, and the screening part from two runs of the supercell with the same settings, with the hole and without. There the hole's atom is a species of its own, and the others may have softer PAW files.", "The reference was calculated at its measured structure.", "The remaining notes are on the crystal's structure and ground state.", "The gap of a halide in r²SCAN is typically 25 to 35% too narrow, by our tests."], "structure": {"cell": {"a": 4.212, "b": 14.497, "c": 5.823}, "sites": [["Ba", "4a", 0, 0.1463, 0], ["Zn", "4a", 0, 0.4122, 0.0375], ["F", "4a", 0, 0.0777, 0.5483], ["F", "4a", 0, 0.3012, 0.2394], ["F", "4a", 0, 0.3312, 0.767], ["F", "4a", 0, 0.4718, 0.3615]], "relaxed_in": "r²SCAN", "starting_structure": "a measured one from the Crystallography Open Database"}, "values": {"binding_energy_from_the_valence_band_top_eV": 1019.39, "binding_energy_shift_eV": -2.41, "initial_state_part_eV": -5.7, "screening_part_eV": 3.28, "counted_from": "the valence band's top", "reference_counted_from": "the Fermi level"}, "ground_state": {"method": "r²SCAN", "program": "our DFT code", "energy_above_hull_meV_per_atom": 2, "magnetic_order": "none"}, "run_times": {"this_property": ["Our DFT code, r²SCAN DFPT permittivity and Born charges with their ground state (12 atoms, 48 k-points, further k-points of its own for the field's response): 11 s on 16 vCPUs (AMD EPYC).", "pydefect, image-charge correction: 2 s on 4 vCPUs (AMD EPYC).", "Its runs, timed or not, include those on its reference."]}}